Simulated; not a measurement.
{"formula": "C9H14Cl2OTi", "space_group": "P2_1", "property": "band gap", "method": {"name": "HSE06, without phonons or spin–orbit coupling, but for the values that name the coupling", "program": "dft", "known_error": ""}, "notes": ["Coordinates of k are in the reciprocal axes of the conventional cell."], "structure": {"cell": {"a": 6.796, "b": 9.093, "c": 9.06, "beta": 109.13}, "sites": [["Ti", "2a", 0.1756, 0.0038, 0.2156], ["H", "2a", 0.1105, 0.3927, 0.0476], ["H", "2a", 0.1229, 0.5882, 0.0501], ["H", "2a", 0.1435, 0.0832, 0.5723], ["H", "2a", 0.1932, 0.413, 0.5723], ["H", "2a", 0.2182, 0.8945, 0.6048], ["H", "2a", 0.2214, 0.1721, 0.9401], ["H", "2a", 0.2297, 0.4867, 0.9253], ["H", "2a", 0.2133, 0.8777, 0.915], ["H", "2a", 0.2527, 0.5972, 0.5417], ["H", "2a", 0.3488, 0.4562, 0.3514], ["H", "2a", 0.3858, 0.0352, 0.7161], ["H", "2a", 0.4765, 0.3195, 0.491], ["H", "2a", 0.4896, 0.2421, 0.2223], ["H", "2a", 0.4718, 0.7667, 0.1812], ["C", "2a", 0.1048, 0.4906, 0.9764], ["C", "2a", 0.274, 0.007, 0.6019], ["C", "2a", 0.3149, 0.0958, 0.0262], ["C", "2a", 0.3094, 0.9408, 0.0131], ["C", "2a", 0.3204, 0.4895, 0.5805], ["C", "2a", 0.4548, 0.1325, 0.175], ["C", "2a", 0.4378, 0.4367, 0.4744], ["C", "2a", 0.4455, 0.8821, 0.1538], ["C", "2a", 0.4631, 0.5005, 0.7451], ["O", "2a", 0.3723, 0.021, 0.4853], ["Cl", "2a", 0.0436, 0.2148, 0.2867], ["Cl", "2a", 0.095, 0.7787, 0.2973]], "relaxed_in": "r²SCAN+rVV10", "starting_structure": "a measured one from the Crystallography Open Database"}, "values": {"band_gap_eV": 3.93, "gap_type": "indirect", "valence_top_at": "zone-boundary point k = (0, 0, 0.5)", "conduction_bottom_at": "zone-boundary point k = (0.5, 0, 0)", "least_direct_gap_eV": 3.99, "least_direct_gap_at": "zone-boundary point k = (0.5, 0, 0)", "band_gap_with_spin_orbit_eV": 3.93}, "ground_state": {"method": "r²SCAN+rVV10", "program": "dft", "energy_above_hull_meV_per_atom": 184, "band_gap_eV": 2.7, "magnetic_order": "none"}, "notes_on_the_results": {"notes": ["Spin–orbit coupling doesn't change the gap in r²SCAN on this structure, and so is taken not to change HSE06's."]}, "run_times": {"this_property": ["HSE06 single point with band energies (54 atoms, 20 k-points, bands at 7 k-points): 47 s on 32 vCPUs (Intel Xeon).", "r²SCAN single point, 2 runs (54 atoms): 13 s (20 k-points) and 33 s (72 k-points) on 16 vCPUs (Intel Xeon).", "r²SCAN single point with band energies, 3 runs (54 atoms, 20 k-points): from 22 s (bands at 10 k-points) to 62 s (bands at 72 k-points) on 16 vCPUs (Intel Xeon), summing to 1.8 min.", "r²SCAN+SOC single point with band energies (54 atoms, 20 k-points, with a search for the band edges over many further k-points): 2.3 min on 16 vCPUs (Intel Xeon).", "Together these used 1.7 vCPU-hours.", "Of these, the runs added for a study of the band edges with spin–orbit coupling (methods run: r²SCAN, r²SCAN+SOC) used 79 vCPU-minutes.", "A calculation may also rest on runs that weren't added for it."]}}